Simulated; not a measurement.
{"formula": "Sr3Ir2Ga2", "space_group": "Pbcm", "property": "orbital make-up of the electronic states", "method": {"name": "r²SCAN, with Löwdin's projections of the states", "program": "our DFT code", "known_error": "In our tests on 61 crystals, our DFT code and VASP agreed within 0.05 eV on a centre and 1 point on a share nine times in ten, but another choice of orbitals often changes a share by 10 to 60% of itself, and typically moves a centre by 0.1 eV, or by 0.3 for an early metal's d and 0.7 for a metal's p."}, "notes": ["Our DFT code projects the states on free atoms' orbitals, made orthogonal by Löwdin's method, and our own script averages over energy, so counts and shares are approximate.", "A shell's centre is the mean energy of the middle 80% of its filled states, over all its element's atoms, and its marks are the means around their 10% and 90% points. Its count includes its share of the bonds, so a formally empty shell has one too.", "Energies are from the Fermi level, and states are counted down to −12 eV, or −17 for Ga 4s and Ga 4p. A shell may have gaps between its marks, so its centre is a mean and needn't be a level. Weight in a distant band can pull a mark far out, and the centre too.", "Densities of states are of both spins, and are converged to about 5%, except beside narrow peaks and in dips. Those at the Fermi level are averaged over about 0.1 eV, so beside a steep edge they take in its tail.", "The rest of the states lies in shells that aren't named, such as most elements' outer s, or in no orbital, as between the atoms. Most metals' empty p shells aren't projected on, so their neighbours' counts and shares take in part of that weight.", "The empty d shell of Sr is projected on for the shares, and not for the counts.", "The d shell of Sr is wide enough to take in part of the neighbours' states, so its weight at the Fermi level can be too high.", "These states are calculated without spin–orbit coupling, which would split Ir 5d."], "values": {"filled_shells": {"Ir 5d": {"electrons_per_atom": 8.4, "centre_eV": -2.05, "lower_mark_eV": -3.3, "upper_mark_eV": -1.1}, "Ga 4s": {"electrons_per_atom": 1.5, "centre_eV": -6.39, "lower_mark_eV": -7.6, "upper_mark_eV": -2.4}, "Ga 4p": {"electrons_per_atom": 2.6, "centre_eV": -2.23, "lower_mark_eV": -4.0, "upper_mark_eV": -0.3}}, "states_at_the_fermi_level_per_eV_per_atom": 0.37, "mean_states_per_eV_per_atom_in_ranges_from_the_fermi_level": {"−1.5 to 0 eV": 0.58, "−0.3 to 0 eV": 0.53, "0 to 0.3 eV": 0.49, "0 to 1.5 eV": 0.54}, "shares_at_the_fermi_level_percent": {"Ga 4p": 37, "Sr 4d": 26, "Ir 5d": 24, "Ga 4s": 2, "the rest": 11}, "states_at_the_fermi_level_per_eV_per_atom_of_its_element": {"Sr 4d": 0.23, "Ir 5d": 0.31, "Ga 4s": 0.024, "Ga 4p": 0.49}}, "structure": {"cell": {"a": 6.105, "b": 8.105, "c": 14.032}, "sites": [["Sr", "4d", 0.1339, 0.2344, 0.25], ["Sr", "8e", 0.3602, 0.6064, 0.5974], ["Ir", "8e", 0.1366, 0.5236, 0.0915], ["Ga", "4c", 0.0834, 0.25, 0], ["Ga", "4d", 0.3166, 0.5816, 0.25]], "relaxed_in": "r²SCAN", "starting_structure": "a calculated one from the Alexandria database"}, "ground_state": {"method": "r²SCAN", "program": "our DFT code", "energy_above_hull_meV_per_atom": 26, "magnetic_order": "none"}, "notes_on_the_results": {"notes": ["Within 1.5 eV of the Fermi level the density of states, per eV and atom and averaged over about 0.1 eV, is highest (1.27) at the lower end of that range. Within 1.5 eV of the Fermi level it is lowest (0.36) at +0.05 eV."]}, "run_times": {"this_property": ["Our DFT code, r²SCAN single point with density of states, 2 runs (28 atoms, 90 k-points, 440-point k-mesh for the density of states): 2.4 to 4.4 min each on 16 vCPUs (Intel Xeon).", "Of these, the runs added for the analysis of the shells (methods run: r²SCAN) used 38 vCPU-minutes.", "Of these, the runs added for the analysis of the Fermi level (methods run: r²SCAN) used 71 vCPU-minutes.", "A calculation may also rest on runs that weren't added for it."]}}